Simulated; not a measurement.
{"formula": "K2TeSe4", "space_group": "C2/m", "property": "electric field gradients and quadrupole couplings", "method": {"name": "r²SCAN+rVV10", "program": "dft", "known_error": "In our tests on 74 crystals, 83 quadrupole couplings of various elements lay typically 10% from the measured ones, and within 25% four times in five, though small ones can be far off."}, "notes": ["The gradients are for atoms at rest. Vzz is the tensor's principal value of largest size. A coupling is the size of eQVzz/h, for the isotope's tabulated quadrupole moment Q (Stone, IAEA, INDC(NDS)-0833, 2021).", "Spin–orbit coupling is left out, which can move the gradients at and beside Te. In our tests it moved some heavy elements' by next to nothing, and Bi's in Bi₂Se₃ by over half.", "The remaining notes are on the crystal's structure and ground state.", "Without spin–orbit coupling, a narrow gap in r²SCAN+rVV10 of a compound of Sb, Te, Hg or Tl can be too wide as well as too narrow."], "structure": {"cell": {"a": 10.521, "b": 8.358, "c": 5.242, "beta": 115.99}, "sites": [["K", "4i", 0.3216, 0, 0.6664], ["Te", "2a", 0, 0, 0], ["Se", "8j", 0.0884, 0.2444, 0.74]], "relaxed_in": "r²SCAN+rVV10", "starting_structure": "a calculated one from the Open Quantum Materials Database"}, "values": {"sites": {"K": {"Vzz_1e21_V_per_m2": -0.95, "asymmetry": 0.63, "Vzz_axis": "along a", "isotope": "39K", "quadrupole_coupling_size_MHz": 1.39, "highest_NQR_line_MHz": 0.741}, "Te": {"Vzz_1e21_V_per_m2": -104, "asymmetry": 0.04}, "Se": {"Vzz_1e21_V_per_m2": 48.6, "asymmetry": 0.76}}}, "ground_state": {"method": "r²SCAN+rVV10", "program": "dft", "energy_above_hull_meV_per_atom": 0, "magnetic_order": "none"}, "run_times": {"this_property": ["r²SCAN+rVV10 single point with electric field gradients (7 atoms, 180 k-points): 22 s on 4 vCPUs (Intel Xeon)."]}}